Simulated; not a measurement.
{"material": "amorphous C₅₅H₄₅ at 2.090 g/cm³", "nominal_atomic_percent": {"C": 55.0, "H": 45.0}, "how_its_cells_were_made": "Learned potentials (NEPs) cooled 6 melts of about 147 atoms (starting temperature 4000 K) at 8.8 to 140 K/ps, at the stated density. Of several coolings of each, the amorphous one of lowest energy was annealed by the learned potential PET-MAD. The amorphous ones were 6 from NEP89. VASP, in r²SCAN+rVV10 without spin, then relaxed each glass's atoms at 0 K. Springs hindered gas molecules from forming while it was hot. The density is an input. So fast a quench leaves far more dangling bonds than a real film has, and the composition may really crystallise or unmix.", "cell": "Number 1 of 6. One cell's values scatter about the glass's.", "atoms_in_the_cell": {"C": 81, "H": 66}, "structure": {"method": "A learned potential's quench, last relaxed in r²SCAN+rVV10 by our DFT code.", "cubic_cell_side_angstrom": 9.382, "positions_angstrom": {"C": [[6.64, 0.68, 7.08], [1.5, 8.92, 6.64], [7.14, 8.55, 0.64], [7.97, 1.82, 5.27], [1.11, 3.47, 3.22], [0.21, 2.18, 2.96], [4.47, 7.63, 6.15], [7.53, 1.49, 0.35], [2.79, 1.27, 1.69], [3.61, 9.16, 9.3], [7.11, 8.71, 6.69], [7.51, 5.31, 6.25], [7.5, 3.71, 8.57], [4.43, 5.15, 6.22], [9.12, 6.87, 2.63], [2.75, 2.29, 7.94], [6.36, 0.49, 0.32], [5.25, 7.19, 1.25], [0.32, 1.72, 1.54], [1.52, 0.98, 1.2], [0.5, 4.82, 3.57], [7.09, 5.89, 0.49], [1.01, 5.75, 8.4], [1.05, 6.2, 3.06], [4.63, 8.96, 8.29], [8.88, 7.06, 7.13], [4.44, 7.82, 7.55], [5.47, 8.97, 4.28], [2.82, 4.87, 1.75], [1.58, 7.13, 4.14], [7.17, 3.67, 1.53], [6.91, 5.83, 5.16], [7.72, 1.73, 6.8], [6.78, 5.06, 1.55], [2.46, 8.21, 3.56], [0.07, 9.31, 6.43], [7.83, 3.24, 5.04], [1.32, 2.29, 7.6], [5.54, 6.84, 2.71], [2.05, 3.6, 2.01], [1.99, 1.83, 5.1], [4.94, 2.77, 5.73], [5.29, 0.95, 1.33], [2.0, 6.13, 1.89], [4.08, 3.95, 5.51], [4.59, 3.88, 0.25], [7.82, 3.96, 6.23], [9.1, 1.33, 6.14], [6.2, 8.0, 3.43], [6.0, 0.86, 4.23], [7.71, 3.12, 7.31], [9.08, 8.29, 2.31], [9.38, 4.98, 9.19], [7.33, 2.96, 0.32], [1.74, 7.97, 7.82], [1.42, 5.16, 7.08], [1.3, 0.01, 0.27], [5.73, 0.63, 8.31], [5.1, 2.0, 4.43], [4.59, 8.77, 5.36], [2.3, 2.87, 4.02], [8.27, 8.95, 1.45], [8.04, 1.79, 2.88], [8.51, 8.42, 6.73], [3.37, 4.71, 0.34], [4.29, 6.34, 5.61], [0.91, 2.25, 6.14], [3.86, 0.65, 1.01], [7.73, 6.07, 7.48], [3.03, 3.99, 4.68], [6.58, 7.25, 0.57], [7.9, 5.21, 8.75], [7.37, 3.07, 2.72], [6.32, 5.61, 2.77], [2.3, 8.74, 8.99], [7.33, 3.8, 3.91], [2.96, 2.5, 2.55], [8.33, 1.05, 1.53], [0.53, 7.14, 8.22], [6.79, 5.1, 3.95], [7.48, 1.01, 4.1]], "H": [[0.06, 7.49, 9.13], [2.18, 4.41, 7.19], [1.85, 5.92, 6.45], [3.26, 1.41, 7.56], [2.13, 0.39, 6.78], [2.51, 4.93, 4.62], [5.91, 0.94, 6.33], [0.01, 6.63, 6.27], [3.29, 3.16, 7.59], [3.66, 4.92, 2.46], [2.6, 4.26, 9.11], [2.9, 1.62, 5.63], [1.91, 8.42, 5.78], [6.57, 8.01, 7.29], [5.34, 2.73, 3.66], [0.58, 4.73, 6.55], [0.29, 8.93, 2.94], [2.83, 2.23, 9.01], [1.69, 0.9, 4.66], [2.62, 9.04, 4.23], [8.46, 6.71, 3.49], [3.99, 2.79, 2.53], [4.61, 6.43, 0.84], [3.45, 7.85, 3.32], [4.88, 5.07, 7.21], [0.84, 3.17, 8.02], [4.01, 6.29, 4.58], [8.92, 4.77, 3.1], [7.96, 0.04, 4.11], [0.59, 3.23, 5.83], [0.28, 4.94, 4.64], [5.5, 0.56, 2.32], [4.71, 8.12, 1.27], [4.57, 6.6, 3.13], [4.0, 7.0, 8.1], [5.25, 1.62, 8.35], [6.51, 6.81, 5.26], [0.31, 9.27, 9.28], [2.12, 6.61, 4.92], [2.7, 6.96, 1.88], [0.85, 1.46, 8.11], [5.4, 2.02, 1.45], [5.88, 3.11, 6.14], [8.67, 6.31, 1.83], [3.55, 5.68, 9.26], [1.42, 6.32, 1.01], [6.79, 8.52, 5.67], [0.72, 7.58, 4.64], [5.27, 4.21, 8.85], [4.37, 2.84, 0.06], [2.06, 8.6, 2.64], [4.13, 1.61, 4.17], [6.6, 8.6, 2.63], [4.52, 2.12, 6.49], [6.82, 6.62, 7.68], [7.11, 7.67, 3.92], [0.2, 3.93, 9.15], [0.07, 5.21, 0.86], [4.29, 0.29, 5.88], [2.45, 7.26, 7.45], [1.59, 3.37, 1.06], [0.19, 2.56, 0.86], [1.9, 5.84, 8.98], [8.15, 1.23, 8.87], [0.62, 1.39, 3.56], [5.11, 3.92, 1.19]]}}, "density": {"method": "It's an input.", "g_per_cm3": 2.09}, "pressure": {"method": "The static pressure at that density, in r²SCAN+rVV10 by our DFT code.", "known_error": "It was within 1.5 GPa of VASP's in 19 films. It depends on the quench, and isn't a prediction of a deposited film's stress.", "caution": "Some of these results are doubtful; see the notes after them.", "gpa": 16.5, "notes_on_the_results": {"caution": ["At this density the quenched network is strongly compressed, so the values below aren't those of a film that is free of stress."]}}, "thermal_conductivity": {"method": "Calculated by the harmonic theory of Allen and Feldman, in r²SCAN+rVV10 without spin, by our plane-wave PAW DFT code. That relaxed the cell's atoms again at its volume, to 0.003 eV/Å, and found its force constants by perturbation theory, at 500 eV and the k-point (¼, ¼, ¼). They were interpolated to 4×4×4 wavevectors. The long-ranged forces of the Born charges are left out in this cell, and the levels there are smeared by 0.05 eV. A mode's diffusivity sums its couplings to the others by the heat flux, and we gave that sum's delta function a Gaussian's standard deviation of 2.6 meV, which is four spacings of the lower half of the modes. The modes have Bose–Einstein statistics, and the structure is frozen at every temperature. Anharmonicity, the long free paths of sound waves, any electrons' heat and a film's interfaces are left out.", "known_error": "It failed its check, and can read far too low. For 17 films of silicon nitride, silicon and carbon at room temperature, it gave a median 0.7 of the measured value, and 0.4 to 1.0 for eight in ten. It told them apart no better than one constant does. Hydrogenated silicon came out at a third of the measured value, and a bulk diamond-like carbon at under a tenth. Three carbon films read 0.8 to 1.5 at room temperature, and 0.4 to 0.9 at 100 K.", "cautions": ["Some of these results are doubtful; see the notes after them."], "at_300_k_w_per_m_k": 1.4, "along_x_y_and_z_at_300_k_w_per_m_k": [1.0, 1.79, 1.39], "by_temperature_w_per_m_k": {"100 K": 0.423, "150 K": 0.723, "200 K": 0.988, "250 K": 1.21, "300 K": 1.4, "400 K": 1.68, "500 K": 1.87, "600 K": 2.0}, "notes_on_the_results": {"cautions": ["In this cell, halving or doubling the Gaussian changes the value at 100 K by 18%.", "Its response to a field was very uneven, or off by over 10% by the program's estimate, so it was run again without the field."]}}, "run_times": ["r²SCAN+rVV10 relaxation, perturbation theory with a field and Allen–Feldman sums in our DFT code (147 atoms): 686 s on 16 vCPUs (AMD EPYC).", "r²SCAN+rVV10 relaxation, perturbation theory and Allen–Feldman sums in our DFT code (147 atoms): 522 s on 16 vCPUs (AMD EPYC)."]}